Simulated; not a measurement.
{"fragment": "Al", "formula": "Al", "covered_by": "Cl*, 4 in the cell, or 4.0 a nm²", "face": "RhAl(110)", "about": "Part of a network of reactions for the thermal atomic layer deposition of RhAl on itself. The slab was cut from the crystal at rev-vdW-DF2's lattice (a = 2.990 Å), and is 6.4 Å thick, with its lowest 50% of atoms held and Al and Rh outermost. In rev-vdW-DF2 it had the lowest surface energy of 8 endings of 5 low-index faces that aren't polar, each in its smallest cell, at chemical potentials midway between those of the film's equilibria with its two neighbouring solids. In rev-vdW-DF2's tests of this slab with Cl, CO and an adatom, a finer k-mesh than the energies' moved an energy of adsorption by up to 0.04 eV (2.3%), a wider cell (where the site was the same) by 0.009 eV (0.5%), and more held layers by 0.06 eV (3.7%), where the percentages are of those energies' mean size.", "method": "Plane-wave PAW DFT in our DFT code. rev-vdW-DF2 made the structures and vibrations, from starts that learned potentials proposed, and r²SCAN+rVV10, optB88-vdW and RPBE are single points on those structures. optB88-vdW is close kin to rev-vdW-DF2, so their agreement shows little. RPBE has no dispersion, so it binds large fragments too weakly, to the slab and to each other. A star marks what is adsorbed. Energies are electronic, with no zero-point energy unless they say so. PET-MAD ran with D3 dispersion. The slab is Al32Rh32, with its lowest 32 atoms held, in a cell of 1.01 nm² by 22.5 Å, with a dipole correction. Its k-mesh is 2×2 shifted for structures and 3×3 for energies, which are extrapolated from a Gaussian smearing of 0.2 eV. Each energy had a search for lower electronic states. rev-vdW-DF2's also tested for a magnet, and the other methods have spin only where it found one. In a bond or a structure the slab's atoms are marked (s) and the layer's (l), and z is from the slab's highest atom under the layer alone. Atoms count as bonded within 1.22 times the sum of their covalent radii plus 0.1 Å, and hollows of different stacking aren't told apart. Wavenumbers are with the slab held still, so by the reduced mass the stretch of a bond to one of its atoms is too low, by up to about half where that atom is much the lighter. The layer is held still too, so the stretch of a heavy atom's bond to one of its light atoms can be several times too low. The layer's copies are spectators, and whatever the equation names is added to them. Every structure has that same count, which stay whole on the slab but are arranged anew, and its energy is taken against the layer alone, as its own search arranged it, which needn't be the lowest way. What is added can squeeze the spectators into the rest of a small cell, which can cost more than on a wide face at this coverage. Only a metal atom that is added, bare or in a complex, may bond to spectators, and not if one of its ligands is their like. Any other bond to one counts as another species, and so as another step. Whether such a layer would form, or last at a process's temperature, isn't tested here.", "the_layer_alone_in_rev-vdW-DF2": {"copies_by_their_bonds": {"Cl to 1 Al and 2 Rh": 4}}, "known_errors": ["Against 9 binding energies of H, O and small molecules on Ru, Rh and Ir, derived from measurements, the mean absolute error was 0.33 eV (29% of the mean size) in rev-vdW-DF2, 0.49 (43%) in r²SCAN+rVV10, 0.33 (29%) in optB88-vdW and 0.29 (25%) in RPBE. In rev-vdW-DF2, all of them were too strong. RPBE's error is mostly that of NH₃ and two alkanes, which it binds too weakly or not at all. In rev-vdW-DF2, 7 differences between them of over 0.2 eV (0.61 on average) were 25% off, and 100% had the right sign. So rev-vdW-DF2 missed our pass mark (0.2 eV and 25%, with differences under 50% off and 85% right in sign). Trends between faces are barely tested. No measured case had a halogen, a precursor or a large ligand, or was on Mo or a compound.", "That check is of clean faces. Among spectators only two values were checked, water's binding among O on Ru and CO's barrier to burning among O on Rh (with 0.44 of a layer, against the measured 0.5), and the mean absolute error was 0.18 eV (20% of the mean size) in rev-vdW-DF2, 0.33 (37%) in r²SCAN+rVV10, 0.18 (21%) in optB88-vdW and 0.27 (30%) in RPBE. These are too few for a pass.", "A lower arrangement may exist. A fragment that is no step's reactant has seldom had such a start.", "Of 161 random states and tops on covered faces, a search twice as long from another seed found one lower by over 0.1 eV for 29 (18%), by 1.12 eV at most, and only a higher one for 25. It found one for 1 of the 2 that had none.", "In 14 random cases with no spin in the narrower cells, VASP's r²SCAN+rVV10 gave the saddles' heights over their two ends within 0.008 eV of this program's on average (1.0% of their mean size), and 0.04 eV at worst."], "search": "The learned potential PET-MAD relaxed 72 starts, and then 32 changes to the lowest. Some were set aside, as a spectator rose out of contact with the slab (12 starts). Another learned potential relaxed the lowest again. DFT relaxed 5 of the proposed structures.", "reaction": "Al(solid) → Al*", "its_energy_eV": {"covered": {"rev-vdW-DF2": -0.21, "r²SCAN+rVV10": 0.04, "optB88-vdW": -0.3, "RPBE": -0.03, "range": "0.34 eV, 234% of their mean size (0.34 eV without RPBE)", "signs": "differ"}, "clean": {"rev-vdW-DF2": -0.6, "r²SCAN+rVV10": -0.55, "optB88-vdW": -0.64, "RPBE": -0.36}}, "rise_from_the_clean_face_eV": {"rev-vdW-DF2": 0.39, "r²SCAN+rVV10": 0.59, "optB88-vdW": 0.34, "RPBE": 0.34, "range": "0.25 eV, 60% of their mean size (0.25 eV without RPBE)", "signs": "agree"}, "in_rev-vdW-DF2": {"bonded": "Al to 2 Al and 2 Rh", "bonded_on_the_clean_face": "Al to 2 Al and 2 Rh", "bonds_to_the_slab_Å": {"Al1–Rh(s)": [2.38, 2.4], "Al1–Al(s)": [2.83, 2.88]}, "bader_charge_e": 1.11, "work_function_eV": {"the_layer_alone": 5.12, "with_it": 4.96}, "wavenumbers_cm-1": "144 201 298", "to_the_nearest_spectators_Å": ["Al1–Cl(l) 3.26", "Al1–Cl(l) 3.82", "Al1–Cl(l) 4.42"], "structure_Å": "Al1 0.00 0.00 1.79; Al(s) 1.77 -1.23 -0.12; Al(s) -1.78 1.32 0.02; Rh(s) 0.83 1.25 -0.07; Rh(s) -0.86 -1.17 -0.10; Cl(l) -2.96 1.32 2.08; Cl(l) 3.81 0.01 2.08; Cl(l) 1.04 -4.29 1.94"}, "doubts": ["Some of these results are doubtful; see the notes after them."], "notes_on_the_results": {"doubts": ["In rev-vdW-DF2 1 of 5 starts of Al* didn't stay as they were. The lowest of those bonded to a spectator, or changed or pushed off one, 1.15 eV below the given state, which may be short-lived."]}, "run_times": ["a search for a fragment's layers with the learned potential PET-MAD (80 atoms): 2,173 s on 16 vCPUs (AMD EPYC).", "anneals by molecular dynamics, and relaxations with a learned potential, and not DFT (68 atoms): 109 s on one shared H100.", "relaxations with a learned potential, and not DFT, 2 runs (68 to 69 atoms): 1 s each on one shared H100.", "rev-vdW-DF2 relaxation of a slab in our DFT code, 10 runs (68 to 69 atoms): 32 to 132 s each on 16 vCPUs (AMD EPYC, Intel Xeon).", "rev-vdW-DF2 single point on a slab in our DFT code, with a search for lower electronic states, 3 runs (68 to 69 atoms): 16 to 273 s each on 16 vCPUs (AMD EPYC).", "a search for a fragment's poses with the learned potential PET-MAD (65 atoms): 94 s on 16 vCPUs (Intel Xeon).", "a search for a fragment's poses among spectators with the learned potential PET-MAD (69 atoms): 144 s on 16 vCPUs (AMD EPYC).", "r²SCAN+rVV10 single point on a slab in our DFT code, with a search for lower electronic states, 2 runs (68 to 69 atoms): 81 to 116 s each on 16 vCPUs (AMD EPYC).", "optB88-vdW single point on a slab in our DFT code, with a search for lower electronic states, 2 runs (68 to 69 atoms): 57 to 96 s each on 16 vCPUs (Intel Xeon).", "RPBE single point on a slab in our DFT code, with a search for lower electronic states, 2 runs (68 to 69 atoms): 23 to 39 s each on 16 vCPUs (AMD EPYC).", "rev-vdW-DF2 force constants of an adsorbate by finite differences in our DFT code (69 atoms): 59 s on 16 vCPUs (AMD EPYC)."]}